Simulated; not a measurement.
{"formula": "FeWO3F2", "space_group": "Cmcm", "property": "band gap and magnetic moments under pressure", "method": {"name": "r²SCAN+U (U = 2.5 eV on Fe and 3 eV on W), from cells of slightly less and more volume with the shape and atoms relaxed, at 0 K", "program": "dft", "known_error": "In our tests of r²SCAN on nine mostly stiff crystals without moments, the gap's dE/d ln V was on average 1.0 eV from the measured one and its dE/dP 7 meV per GPa, though a soft crystal's error per GPa can be many times that, and those tests say nothing of a magnet's slopes."}, "notes": ["The slopes leave out spin–orbit coupling, which can change them.", "The remaining notes are on the crystal's structure and ground state.", "In our tests on oxides, the gap in r²SCAN with a U missed measured ones by 0.5 eV on average, and was about as often too wide as too narrow.", "r²SCAN+U can choose the wrong magnetic order, or give one to a crystal that really has none."], "structure": {"cell": {"a": 3.66, "b": 10.202, "c": 9.723}, "sites": [["Fe", "4a", 0, 0, 0], ["W", "4c", 0, 0.2713, 0.25], ["O", "4c", 0, 0.8149, 0.25], ["O", "8f", 0, 0.1616, 0.111], ["F", "8f", 0, 0.431, 0.1103]], "relaxed_in": "r²SCAN+U (U = 2.5 eV on Fe and 3 eV on W)", "starting_structure": "a calculated one from the Open Quantum Materials Database"}, "values": {"gap_slope_with_pressure_meV_per_GPa": -33.7, "gap_slope_with_log_volume_eV": 3.29, "least_direct_gap_slope_with_log_volume_eV": 3.29, "log_moment_slope_with_log_volume": 0.04, "hydrostatic_bulk_modulus_GPa": 97.6}, "ground_state": {"method": "r²SCAN+U", "program": "dft", "energy_above_hull_meV_per_atom": 6, "band_gap_eV": 2.04, "band_gap_with_spin_orbit_eV": 2.02, "magnetic_order": "antiferromagnetic"}, "notes_on_the_results": {"notes": ["With 2% less and more volume (steps of 0.02 in ln V), and the shape and atoms relaxed, in the same magnetic order, the pressure changes by +2.03 and −1.87 GPa, which is a bulk modulus of 97.6 GPa. Each 1% of volume changes a by 0.15%, b by 0.26% and c by 0.59%.", "The r²SCAN+U gap changes by −64 meV when squeezed and by +67 meV when stretched, so dE/d ln V is 3.29 eV and dE/dP is −33.7 meV per GPa.", "The gap stays direct, so the least direct gap has nearly the same slope.", "The integral of the spin density's size, which is 0.56 μB per atom, changes by −0.09% when squeezed and by +0.08% when stretched, so d ln m/d ln V is 0.04.", "The remaining notes are on the crystal's structure and ground state.", "The crystal's relaxation began in space group P2_1/m with 14 atoms in the primitive cell, and ended within 0.03 Å of the higher symmetry of space group Cmcm."]}, "run_times": {"this_property": ["r²SCAN+U relaxation in a fixed cell, 7 runs (28 atoms, 120 k-points, spin-polarised): from 48 s (2 steps) to 2.1 min (5 steps) on 16 vCPUs (AMD EPYC), summing to 11 min.", "r²SCAN+U single point with band energies, 3 runs (28 atoms, 120 k-points, bands at 36 k-points, spin-polarised): 38 to 50 s each on 16 vCPUs (AMD EPYC), summing to 2.2 min.", "Together these used 3.6 vCPU-hours."]}}